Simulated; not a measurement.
{"formula": "Rb4SiO4", "space_group": "P-1", "property": "band gap", "method": {"name": "HSE06, without phonons or spin–orbit coupling, but for the values that name the coupling", "program": "dft", "known_error": "In our tests on crystals other than halides to which it gave 4 to 6 eV, HSE06 missed 14 measured band gaps by 0.4 eV on average, nearly always too narrow, and 28 edges of absorption by as much, either way."}, "notes": ["Coordinates of k are in the reciprocal axes of the conventional cell."], "structure": {"cell": {"a": 6.716, "b": 6.815, "c": 9.287, "alpha": 82.98, "beta": 73.89, "gamma": 61.92}, "sites": [["Rb", "2i", -0.0026, 0.2333, 0.0562], ["Rb", "2i", 0.1451, 0.299, 0.6352], ["Rb", "2i", 0.2471, 0.7867, 0.5433], ["Rb", "2i", 0.4281, 0.7447, 0.1363], ["Si", "2i", 0.3654, 0.2694, 0.2475], ["O", "2i", 0.2145, 0.1362, 0.3355], ["O", "2i", 0.2357, 0.4322, 0.1194], ["O", "2i", 0.3548, 0.4375, 0.3674], ["O", "2i", 0.3613, 0.9092, 0.8295]], "relaxed_in": "r²SCAN", "starting_structure": "a calculated one from the Materials Project"}, "values": {"band_gap_eV": 4.18, "gap_type": "indirect", "valence_top_at": "zone-boundary point k = (0.5, 0, 0)", "conduction_bottom_at": "Γ", "least_direct_gap_eV": 4.24, "least_direct_gap_at": "Γ", "band_gap_with_spin_orbit_eV": 4.18}, "ground_state": {"method": "r²SCAN", "program": "dft", "energy_above_hull_meV_per_atom": 0, "band_gap_eV": 3.26, "magnetic_order": "none"}, "notes_on_the_results": {"notes": ["Spin–orbit coupling doesn't change the gap in r²SCAN on this structure, and so is taken not to change HSE06's."]}, "run_times": {"this_property": ["HSE06 single point with band energies (18 atoms, 18 k-points, bands at 6 k-points): 13 s on 16 vCPUs (Intel Xeon).", "r²SCAN+SOC single point with band energies (18 atoms, 32 k-points, with a search for the band edges over many further k-points): 26 s on 16 vCPUs (Intel Xeon).", "Together these used 10 vCPU-minutes.", "Of these, the runs added for a study of the band edges with spin–orbit coupling (methods run: r²SCAN+SOC) used 6.9 vCPU-minutes.", "A calculation may also rest on runs that weren't added for it."]}}